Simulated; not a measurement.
{"formula": "LaCoRhGa2", "space_group": "P2_1/m", "property": "orbital make-up of the electronic states", "method": {"name": "r²SCAN, with Löwdin's projections of the states", "program": "our DFT code", "known_error": "In our tests on 61 crystals, our DFT code and VASP agreed within 0.05 eV on a centre and 1 point on a share nine times in ten, but another choice of orbitals often changes a share by 10 to 60% of itself, and typically moves a centre by 0.1 eV, or by 0.3 for an early metal's d and 0.7 for a metal's p."}, "notes": ["Our DFT code projects the states on free atoms' orbitals, made orthogonal by Löwdin's method, and our own script averages over energy, so counts and shares are approximate.", "A shell's centre is the mean energy of the middle 80% of its filled states, over all its element's atoms, and its marks are the means around their 10% and 90% points. Its count includes its share of the bonds, so a formally empty shell has one too.", "Energies are from the Fermi level, and states are counted down to −12 eV, or −17 for La 5d, Ga 4s and Ga 4p. A shell may have gaps between its marks, so its centre is a mean and needn't be a level. Weight in a distant band can pull a mark far out, and the centre too.", "Densities of states are of both spins, and are converged to about 5%, except beside narrow peaks and in dips. Those at the Fermi level are averaged over about 0.1 eV, so beside a steep edge they take in its tail.", "The rest of the states lies in shells that aren't named, such as most elements' outer s, or in no orbital, as between the atoms. Most metals' empty p shells aren't projected on, so their neighbours' counts and shares take in part of that weight.", "The d shell of La is wide enough to take in part of the neighbours' states, so its weight in the filled states and at the Fermi level can be too high.", "The f shell of La is empty in the free atom, so its count is mixed in from other states, and its weight in the filled states and at the Fermi level depends much on the projection.", "The remaining notes are on the crystal's structure and ground state.", "r²SCAN puts the magnetic metals Cr, Fe and Co too low in energy beside many of their compounds, so one that has been made can seem unstable, most of all where that element is among its competing phases.", "r²SCAN can give a metal moments that are too large, or that the real one lacks, and can choose the wrong order."], "values": {"filled_shells": {"La 5d": {"electrons_per_atom": 2.1, "centre_eV": -2.72, "lower_mark_eV": -6.9, "upper_mark_eV": -0.4}, "La 4f": {"electrons_per_atom": 0.2, "centre_eV": -1.79, "lower_mark_eV": -4.4, "upper_mark_eV": -0.4}, "Co 3d": {"electrons_per_atom": 7.9, "centre_eV": -1.85, "lower_mark_eV": -3.2, "upper_mark_eV": -0.6}, "Rh 4d": {"electrons_per_atom": 8.4, "centre_eV": -2.53, "lower_mark_eV": -4.2, "upper_mark_eV": -1.3}, "Ga 4s": {"electrons_per_atom": 1.2, "centre_eV": -6.7, "lower_mark_eV": -8.5, "upper_mark_eV": -2.7}, "Ga 4p": {"electrons_per_atom": 2.2, "centre_eV": -2.84, "lower_mark_eV": -7.2, "upper_mark_eV": -0.7}}, "states_at_the_fermi_level_per_eV_per_atom": 0.58, "mean_states_per_eV_per_atom_in_ranges_from_the_fermi_level": {"−1.5 to 0 eV": 0.82, "−0.3 to 0 eV": 0.47, "0 to 0.3 eV": 0.7, "0 to 1.5 eV": 0.64}, "shares_at_the_fermi_level_percent": {"Co 3d": 32, "Ga 4p": 24, "La 5d": 24, "Rh 4d": 10, "Ga 4s": 2, "La 4f": 2, "the rest": 6}, "states_at_the_fermi_level_per_eV_per_atom_of_its_element": {"La 5d": 0.68, "La 4f": 0.064, "Co 3d": 0.92, "Rh 4d": 0.3, "Ga 4s": 0.036, "Ga 4p": 0.34}}, "structure": {"cell": {"a": 4.426, "b": 4.315, "c": 9.445, "beta": 90.32}, "sites": [["La", "2e", 0.2335, 0.25, 0.2586], ["Co", "2e", 0.1813, 0.25, 0.8959], ["Rh", "2e", 0.7472, 0.25, 0.5013], ["Ga", "2e", 0.2495, 0.25, 0.636], ["Ga", "2e", 0.6974, 0.25, 0.9979]], "relaxed_in": "r²SCAN", "starting_structure": "a calculated one from the Open Quantum Materials Database"}, "ground_state": {"method": "r²SCAN", "program": "our DFT code", "energy_above_hull_meV_per_atom": 113, "magnetic_order": "antiferromagnetic"}, "notes_on_the_results": {"notes": ["Within 1.5 eV of the Fermi level the density of states, per eV and atom and averaged over about 0.1 eV, is highest (1.24) at the lower end of that range. Within 1.5 eV of the Fermi level it is lowest (0.43) at −0.25 eV.", "The remaining notes are on the crystal's structure and ground state.", "The crystal's relaxation began in space group P4/nmm with 10 atoms in the primitive cell, and didn't keep that symmetry."]}, "run_times": {"this_property": ["Our DFT code, r²SCAN single point with density of states (20 atoms, 128 k-points, 840-point k-mesh for the density of states, spin-polarised): 13 min on 16 vCPUs (AMD EPYC)."]}}